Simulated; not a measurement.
{"formula": "Cs2Cu2NpSe4", "space_group": "C2/m", "property": "Mössbauer parameters", "of": {"nucleus": "237Np"}, "method": {"name": "r²SCAN+rVV10", "program": "dft", "known_error": "In our tests its isomer shifts missed 6 measured ones by 6 mm/s on average, of a range of 92."}, "notes": ["The parameters are for atoms at rest. They are calculated with harder PAW data than usual. Velocities are for the γ ray of 59.54 keV. The coupling is eQVzz, for the ground level's tabulated quadrupole moment Q of +3886 mb (Stone, IAEA, INDC(NDS)-0833, 2021).", "The isomer shift is against NpAl₂, from the density at the nucleus by a straight line that is fitted to the measured shifts of 6 sites. So few sites, of which only one is in a metal, make the known error itself unsure. The one of Np(VI) was missed by 16 mm/s when it was left out of the fit. We haven't compared this nucleus's calculated couplings with measured ones.", "Spin–orbit coupling is left out, which can move the gradients at and beside Np. In our tests it moved some heavy elements' by next to nothing, and Bi's in Bi₂Se₃ by over half.", "The gradients are those of the magnetic state, whose order, uneven filling of the orbitals or slight distortion can give a site a gradient or an asymmetry that the structure's symmetry forbids.", "The remaining notes are on the crystal's structure and ground state.", "A partly filled 5f shell has several states in r²SCAN, and a calculation can end in one that is up to 0.1 eV per atom above the lowest, with another gap and another ranking of the magnetic orders.", "The ground state's moments on neptunium are the spins alone, without the orbital moments that spin–orbit coupling brings. The real moments on neptunium, and their order, may be quite different, or they may vanish.", "r²SCAN puts the filled 5f levels of neptunium too high and the empty ones too low, so the real gap may be much wider than r²SCAN's.", "r²SCAN+rVV10 can choose the wrong magnetic order, or give one to a crystal that really has none."], "caution": "The crystal's structure or ground state is in some doubt; see the notes after the results.", "structure": {"cell": {"a": 14.986, "b": 4.138, "c": 8.353, "beta": 108.1}, "sites": [["Cs", "4i", 0.1394, 0, 0.5603], ["Cu", "4i", 0.321, 0, 0.0159], ["Np", "2a", 0, 0, 0], ["Se", "4i", 0.1957, 0, 0.1555], ["Se", "4i", 0.4777, 0, 0.2218]], "relaxed_in": "r²SCAN+rVV10", "starting_structure": "a calculated one from the Alexandria database"}, "values": {"sites": {"Np": {"isomer_shift_mm_per_s": 4, "quadrupole_coupling_mm_per_s": null}}}, "ground_state": {"method": "r²SCAN+rVV10", "program": "dft", "energy_above_hull_meV_per_atom": 0, "magnetic_order": "antiferromagnetic", "kind_of_order_is_decided_in_this_method": false}, "notes_on_the_results": {"notes": ["At Np the calculation gives a quadrupole coupling eQVzz of +11.44 mm/s, from Vzz = +5.85 at 56° to its shortest bond (to Se) and η = 0.03, with Vzz in 10²¹ V/m².", "No quadrupole coupling is given as a value, since the f shell may be partly filled, and this calculation can't be relied on for which of its orbitals are filled.", "No hyperfine field is given, since at Np it usually comes mostly from the 5f electrons' orbital moment, which needs spin–orbit coupling.", "The remaining notes are on the crystal's structure and ground state.", "The magnetic order is undecided, since the lowest states are too close to rank with confidence.", "The gap depends on the order: in r²SCAN+rVV10 and on the same k-points, another state, with a net moment of 3.0 μB per formula unit, has a gap that is 0.08 eV narrower."]}, "run_times": {"this_property": ["r²SCAN+rVV10 single point with electric field gradients (18 atoms, 80 k-points, spin-polarised, 800 eV cutoff): 11 min on 16 vCPUs (Intel Xeon)."]}}